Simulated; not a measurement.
{"formula": "ScZnGa4", "space_group": "Immm", "property": "orbital make-up of the electronic states", "method": {"name": "r²SCAN, with Löwdin's projections of the states", "program": "our DFT code", "known_error": "In our tests on 61 crystals, our DFT code and VASP agreed within 0.05 eV on a centre and 1 point on a share nine times in ten, but another choice of orbitals often changes a share by 10 to 60% of itself, and typically moves a centre by 0.1 eV, or by 0.3 for an early metal's d and 0.7 for a metal's p."}, "notes": ["Our DFT code projects the states on free atoms' orbitals, made orthogonal by Löwdin's method, and our own script averages over energy, so counts and shares are approximate.", "A shell's centre is the mean energy of the middle 80% of its filled states, over all its element's atoms, and its marks are the means around their 10% and 90% points. Its count includes its share of the bonds, so a formally empty shell has one too.", "In our tests against measurement (in arXiv:1505.05245 and arXiv:2007.11150), r²SCAN put the d states of Zn and Cd 1.6 to 3.2 eV too high.", "Energies are from the Fermi level, and states are counted down to −17 eV. A shell may have gaps between its marks, so its centre is a mean and needn't be a level. Weight in a distant band can pull a mark far out, and the centre too.", "Densities of states are of both spins, and are converged to about 5%, except beside narrow peaks and in dips. Those at the Fermi level are averaged over about 0.1 eV, so beside a steep edge they take in its tail.", "The rest of the states lies in shells that aren't named, such as most elements' outer s, or in no orbital, as between the atoms. Most metals' empty p shells aren't projected on, so their neighbours' counts and shares take in part of that weight.", "The d shell of Sc is wide enough to take in part of the neighbours' states, so its weight in the filled states and at the Fermi level can be too high."], "structure": {"cell": {"a": 4.142, "b": 5.799, "c": 8.463}, "sites": [["Sc", "2a", 0, 0, 0], ["Zn", "2d", 0.5, 0, 0.5], ["Ga", "8l", 0, 0.2392, 0.3373]], "relaxed_in": "r²SCAN", "starting_structure": "a calculated one from the Alexandria database"}, "values": {"filled_shells": {"Sc 3d": {"electrons_per_atom": 2.1, "centre_eV": -2.02, "lower_mark_eV": -6.3, "upper_mark_eV": -0.4}, "Zn 3d": {"electrons_per_atom": 10.0, "centre_eV": -7.77, "lower_mark_eV": -8.1, "upper_mark_eV": -7.3}, "Ga 4s": {"electrons_per_atom": 1.1, "centre_eV": -6.57, "lower_mark_eV": -10.2, "upper_mark_eV": -2.0}, "Ga 4p": {"electrons_per_atom": 2.3, "centre_eV": -3.91, "lower_mark_eV": -8.8, "upper_mark_eV": -0.9}}, "states_at_the_fermi_level_per_eV_per_atom": 0.28, "mean_states_per_eV_per_atom_in_ranges_from_the_fermi_level": {"−1.5 to 0 eV": 0.38, "−0.3 to 0 eV": 0.26, "0 to 0.3 eV": 0.31, "0 to 1.5 eV": 0.41}, "shares_at_the_fermi_level_percent": {"Ga 4p": 50, "Sc 3d": 30, "Ga 4s": 11, "Zn 3d": 1, "the rest": 9}, "states_at_the_fermi_level_per_eV_per_atom_of_its_element": {"Sc 3d": 0.51, "Zn 3d": 0.01, "Ga 4s": 0.046, "Ga 4p": 0.21}}, "ground_state": {"method": "r²SCAN", "program": "our DFT code", "energy_above_hull_meV_per_atom": 63, "magnetic_order": "none"}, "notes_on_the_results": {"notes": ["Within 1.5 eV of the Fermi level the density of states, per eV and atom and averaged over about 0.1 eV, is highest (0.58) at the upper end of that range. Within 1.5 eV of the Fermi level it is lowest (0.26) at −0.20 eV."]}, "run_times": {"this_property": ["Our DFT code, r²SCAN single point with density of states (6 atoms, 11×11×11 k-mesh, 19×19×19 k-mesh for the density of states): 26 s on 16 vCPUs (AMD EPYC)."]}}